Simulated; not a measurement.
{"formula": "K2CaCdBi2", "space_group": "Ibam", "property": "spin–orbit splittings at the band edges", "method": {"name": "r²SCAN with spin–orbit coupling", "program": "dft", "known_error": "In our tests on 11 semiconductors with no atom heavier than tellurium, r²SCAN's split-off energies were typically 5% under the measured ones (in Carrier and Wei, arXiv:cond-mat/0403409), while its gaps are usually too narrow, and its spin splittings have had only one test against measurement (Sakano et al., arXiv:1205.3005)."}, "notes": ["The bands, and so the gap, were made self-consistent with spin–orbit coupling, with no atom moved.", "The crystal has an inversion, which with time reversal keeps every level twofold, so no band's spins are split.", "The remaining notes are on the crystal's structure and ground state.", "The ground state's two gaps alone don't show whether spin–orbit coupling has inverted the bands.", "Without spin–orbit coupling, the gap in r²SCAN+rVV10 of a compound of Pb, Bi or Po can be far wider than the real one, as it is in PbTe and Bi₂Te₃.", "With spin–orbit coupling a gap in r²SCAN+rVV10 is usually too narrow, unless the bands are inverted, so it needn't be nearer the real one than the gap without."], "caution": "Some of these results are doubtful; see the notes after them.", "values": {"r²SCAN_gap_without_the_coupling_eV": 0.93, "r²SCAN_gap_with_the_coupling_eV": 0.55, "valence_top_at": "Γ", "conduction_bottom_at": "Γ", "valence_spin_splitting_meV": 0, "valence_spin_splitting_coefficient_α_eV_Å": 0, "conduction_spin_splitting_meV": 0, "conduction_spin_splitting_coefficient_α_eV_Å": 0}, "structure": {"cell": {"a": 7.149, "b": 16.673, "c": 7.306}, "sites": [["K", "8j", 0.2309, 0.3244, 0], ["Ca", "4a", 0, 0, 0.25], ["Cd", "4b", 0.5, 0, 0.25], ["Bi", "8j", 0.238, 0.6066, 0]], "relaxed_in": "r²SCAN+rVV10", "starting_structure": "a calculated one from the Alexandria database"}, "ground_state": {"method": "r²SCAN+rVV10", "program": "dft", "energy_above_hull_meV_per_atom": 2, "magnetic_order": "none"}, "notes_on_the_results": {"notes": ["In so narrow a gap the coupling may have inverted the bands, which this calculation doesn't check.", "Without the coupling, the valence edge at Γ has three levels within 294 meV. With it, the second pair of levels there lies 198 meV lower than the first, and the third 663 meV lower. The closest fit to one threefold level has a split-off energy of 520 meV. That doesn't count as a value, since without the coupling another level lies only 217 meV beyond them, and may be among those pairs.", "Without the coupling, the conduction edge isn't a threefold level that lies clear of the other bands, so it gets no split-off energy."]}, "run_times": {"this_property": ["r²SCAN single point, 2 runs (12 atoms): 18 s (24 k-points) and 36 s (96 k-points) on 4 vCPUs (Intel Xeon).", "r²SCAN single point with band energies (12 atoms, 72 k-points, bands at 54 k-points): 23 s on 16 vCPUs (Intel Xeon).", "r²SCAN single point with band energies (12 atoms, 72 k-points, bands at 5 k-points): 27 s on 4 vCPUs (Intel Xeon).", "r²SCAN+SOC single point with band energies (12 atoms, 32 k-points, with a search for the band edges over many further k-points): 15 s on 16 vCPUs (AMD EPYC).", "Together these used 16 vCPU-minutes."]}}